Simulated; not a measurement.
{"formula": "C16H14Ag2CuN6", "space_group": "C2/c", "property": "magnetic ground state among collinear orders", "method": {"name": "r²SCAN+rVV10", "program": "dft", "known_error": "On insulators without a U in our tests, it told rightly whether a magnet has a net moment or is an antiferromagnet in 124 of 135, missed measured ordered moments by 0.4 μB on average, and gave an order to 9 of 22 that really have none. Its competing phases and elements may have used any of our builds. Put on one zero, their energies agreed within 0.13 meV per atom in nine of ten, but about one magnetic run in fifty ended in another state."}, "notes": ["The moments are spins alone, and a site's is that within a sphere whose radius is about 0.4 of its atom's shortest bond.", "A label such as N4 counts that element's sites, in the structure's order.", "Without a U, the gap in r²SCAN+rVV10 of a compound with moments on an open d shell can be several times too narrow."], "caution": "Some of these results are doubtful; see the notes after them.", "structure": {"cell": {"a": 11.252, "b": 17.668, "c": 9.468, "beta": 107.55}, "sites": [["Cu", "4e", 0, 0.0749, 0.25], ["Ag", "4c", 0.25, 0.25, 0], ["Ag", "4e", 0, 0.7833, 0.25], ["C", "4e", 0, 0.6684, 0.25], ["C", "4e", 0, 0.8987, 0.25], ["C", "8f", 0.0891, 0.4008, 0.1255], ["C", "8f", 0.1598, 0.1822, 0.1082], ["C", "8f", 0.1706, 0.1469, 0.5091], ["C", "8f", 0.183, 0.0173, 0.5303], ["C", "8f", 0.1851, 0.4074, 0.2731], ["C", "8f", 0.2268, 0.478, 0.3334], ["C", "8f", 0.2391, 0.344, 0.3558], ["N", "4e", 0, 0.6026, 0.25], ["N", "4e", 0, 0.9644, 0.25], ["N", "8f", 0.1068, 0.1441, 0.1687], ["N", "8f", 0.1322, 0.0786, 0.4519], ["H", "8f", 0.0219, 0.447, 0.1077], ["H", "8f", 0.0398, 0.3468, 0.1121], ["H", "8f", 0.1323, 0.4044, 0.0364], ["H", "8f", 0.1267, 0.1952, 0.4436], ["H", "8f", 0.1494, 0.0369, 0.9818], ["H", "8f", 0.1875, 0.4704, 0.7765], ["H", "8f", 0.2116, 0.2874, 0.3149]], "relaxed_in": "r²SCAN+rVV10", "starting_structure": "a measured one from the Crystallography Open Database"}, "values": {"magnetic_order": "ferromagnetic", "kind_of_order_is_decided_in_this_method": false, "net_moment_μB_per_formula_unit": 1.0, "magnetisation_T": 0.026, "site_moments_μB": {"Cu": 0.67, "N4": 0.07}, "list_of_orders": [{"order": "spins opposed in all of the Cu–Cu pairs at 5.42 Å and none at 8.73 Å", "energy_meV_per_magnetic_atom": -0.1}, {"order": "spins opposed in all of the Cu–Cu pairs at 5.42 Å and half at 8.73 Å", "energy_meV_per_magnetic_atom": -0.1}, {"order": "spins opposed in all of the Cu–Cu pairs at 5.42 Å and all at 8.73 Å", "energy_meV_per_magnetic_atom": -0.1}, {"order": "spins opposed in half of the Cu–Cu pairs at 5.42 Å and none at 8.73 Å", "energy_meV_per_magnetic_atom": 0.0}, {"order": "parallel spins", "energy_meV_per_magnetic_atom": 0}]}, "ground_state": {"method": "r²SCAN+rVV10", "program": "dft", "energy_above_hull_meV_per_atom": 278}, "notes_on_the_results": {"notes": ["By their coarse meshes of k-points, the list's energies can be several meV off.", "The lowest orders that were compared lie within 1 meV per magnetic atom of each other, so in this method the crystal would order only below about 10 K, if at all, unless other pairs of spins couple more strongly.", "Its volume ends 6% smaller than in the measured structure from which it began.", "The magnetic order is undecided, since the lowest states are too close to rank with confidence. One of them has opposed spins and no net moment, and the values are for another.", "No state is clearly lower than this one, of those found from ten collinear starts. The list's distances and energies, per Cu, are from rougher runs with fewer k-points, on the structure relaxed from parallel spins. With the full k-points, and relaxed only where that promised a gain, the best other state (spins opposed in all of the pairs at 5.42 Å and all at 8.73 Å) lies 0.1 meV per Cu lower. That is so slight that parallel spins are shown by convention. The list leaves out further states, from 0.0 up."]}}